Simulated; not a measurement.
{"material": "monolayer α-In₂Se₃ (octahedral In down) on Pd(111)", "family": "contacts to monolayer semiconductors", "design": {"channel": "octa-down-In2Se3", "contact": "Pd", "face": null}, "system": "monolayer α-In₂Se₃ (octahedral In down) on Pd(111)", "channel": "α-In₂Se₃ (octahedral In down)", "contact": "Pd", "contact_structure": "fcc", "contact_face": "(111)", "method": "One unstrained sheet on a slab of the contact, relaxed in r²SCAN+rVV10 by our DFT code, with 0.1 eV of Gaussian smearing, from a structure that the learned potential PET-MAD had chosen and relaxed. The free sheet's HSE06 band edges, with spin–orbit shifts from r²SCAN in VASP, are placed by the electrostatic potential at the sheet's innermost atoms. The values are the cells' weighted mean.", "check_against_measurements": {"summary": "Against published spectra of 18 monolayers on clean conductors (such as those of Bruix et al.), hole barriers were 0.20 eV off (root mean square, and 0.64 at worst), and the change from one channel to another 0.13 eV off, while three monolayer transistors' electron barriers (Xing et al. and Liu et al.) were 0.16 to 0.63 eV under the calculated ones. The change from one contact to another is much less sure: in those spectra it was 0.23 eV off, no better than predicting no change (0.20), and in devices, mostly of thicker flakes that were calculated as one sheet, it was 0.34 eV off against 0.42, a gain that rests on one laboratory's series, with only 5 of 14 large calculated changes measured at half their size or more. One more measured contact gave no result, as its relaxation didn't settle. A later comparison, with one spectrum each of MoSSe, WSSe, PtTe₂, phosphorene, arsenene and PbI₂ (such as that of Sakano et al.), was worse: their hole barriers were 0.38 eV off (0.73 for phosphorene), and a change of channel 0.41 eV, against 0.73 for predicting none. Beyond those, only the dichalcogenides of Mo and W, PtSe₂, InSe and GaSe were compared. The other properties, the metallic compounds and most of the other contacts weren't.", "properties": {"electron barrier": {"bar": "missed, with an error of 0.23 eV in a change of contact in spectra, against 0.20 for predicting no change, though it met the bar in devices and, over all the spectra, for a change of channel", "least_change_taken_as_resolved": "0.45 eV"}, "hole barrier": {"bar": "missed, with an error of 0.23 eV in a change of contact in spectra, against 0.20 for predicting no change, though it met the bar in devices and, over all the spectra, for a change of channel", "least_change_taken_as_resolved": "0.45 eV"}}, "failed": {"a barrier's change between two contacts, against spectra": "an error in a change of 0.23 eV, against a bar of 0.40 and 0.20 for predicting no change, though it beat that against devices"}}, "limits": "This is an ideal, clean and static contact to an undoped sheet, unlike a metal that is evaporated straight onto one. The free sheet's edges are moved rigidly, which leaves out the contact's screening of the gap and the mixing of their states. Barriers read from transistors can be far lower. Only pure Fe, Co and Ni have spin, and no charge density wave is looked for, though a contact's free top layer can relax into one. The sheet can shift one thin slab's work function by up to about 0.3 eV.", "notes": ["its edges are moved with the potential at its middle, so once carriers enter a band that lies on one side, the barriers can be off by about 0.3 eV"], "caution": "Some of these results are doubtful; see the notes after them.", "definitions": "The electron barrier is the sheet's conduction edge less the Fermi level, and the hole barrier the Fermi level less its valence edge. The spacing is between the two facing planes of atoms. The work of separation parts the two without letting either relax.", "free_sheet": {"structure": "α", "lattice_A": [4.028, 4.028], "ionisation_energy_eV": 6.893, "electron_affinity_eV": 5.355}, "values": {"electron_barrier_eV": -0.173, "hole_barrier_eV": 1.711, "work_function_of_slab_underside_eV": 5.389, "vacuum_level_change_on_adding_sheet_eV": -1.293, "rigid_work_of_separation_J_per_m2": 1.642, "spacing_between_outer_planes_A": 2.197}, "cells": [{"contact_thickness": "4 planes", "contact_strains": [-0.0236, -0.0236], "area_A2": 56.2, "weight": 0.5, "values": {"electron_barrier_eV": -0.164, "hole_barrier_eV": 1.702, "work_function_of_slab_underside_eV": 5.398, "vacuum_level_change_on_adding_sheet_eV": -1.286, "rigid_work_of_separation_J_per_m2": 1.643, "spacing_between_outer_planes_A": 2.195}, "largest_force_eV_per_A": 0.014, "structure_from_learned_potential": {"cell_A": [[8.056, 0.0, 0.0], [-4.028, 6.976, 0.0], [0.0, 0.0, 30.01]], "symbols": ["Se", "In", "Se", "In", "Se", "Se", "In", "Se", "In", "Se", "Se", "In", "Se", "In", "Se", "Se", "In", "Se", "In", "Se", "Pd", "Pd", "Pd", "Pd", "Pd", "Pd", "Pd", "Pd", "Pd", "Pd", "Pd", "Pd", "Pd", "Pd", "Pd", "Pd", "Pd", "Pd", "Pd", "Pd", "Pd", "Pd", "Pd", "Pd", "Pd", "Pd", "Pd", "Pd", "Pd", "Pd", "Pd", "Pd", "Pd", "Pd", "Pd", "Pd"], "positions_A": [[-0.014, 0.017, 22.996], [-0.025, 2.324, 21.743], [-0.008, 2.506, 19.214], [1.938, 1.132, 17.85], [-0.016, 0.0, 16.349], [-2.01, 3.522, 23.006], [-2.049, 5.84, 21.735], [-1.875, 5.735, 19.207], [-0.045, 4.681, 16.541], [-2.263, 3.358, 16.117], [4.004, -0.012, 23.01], [4.002, 2.345, 21.877], [4.016, 2.332, 19.322], [6.097, 1.129, 17.865], [4.018, 0.286, 16.113], [1.962, 3.521, 23.01], [2.008, 5.844, 21.752], [1.856, 5.737, 19.222], [4.011, 4.724, 17.856], [2.194, 3.384, 16.125], [5.373, -0.007, 13.992], [4.027, 2.327, 13.967], [2.676, -0.006, 13.986], [2.678, 4.661, 13.996], [1.331, 2.327, 13.989], [-0.004, 0.003, 13.963], [-0.002, 4.653, 13.864], [6.722, 2.328, 13.989], [5.372, 4.662, 13.99], [2.685, 6.201, 11.641], [5.37, 1.55, 11.641], [0.0, 6.201, 11.641], [4.028, 3.876, 11.641], [2.685, 1.55, 11.641], [-2.685, 6.201, 11.641], [1.343, 3.876, 11.641], [0.0, 1.55, 11.641], [-1.343, 3.876, 11.641], [4.028, 5.426, 9.329], [6.713, 0.775, 9.329], [1.343, 5.426, 9.329], [5.37, 3.101, 9.329], [4.028, 0.775, 9.329], [-1.343, 5.426, 9.329], [2.685, 3.101, 9.329], [1.343, 0.775, 9.329], [0.0, 3.101, 9.329], [-2.685, 4.651, 7.0], [-4.028, 6.976, 7.0], [2.685, 4.651, 7.0], [-1.343, 2.326, 7.0], [5.37, 0.0, 7.0], [0.0, 4.651, 7.0], [4.028, 2.326, 7.0], [2.685, 0.0, 7.0], [1.343, 2.326, 7.0]]}, "structure_after_dft": {"cell_A": [[8.056, 0.0, 0.0], [-4.028, 6.976, 0.0], [0.0, 0.0, 30.01]], "symbols": ["Se", "In", "Se", "In", "Se", "Se", "In", "Se", "In", "Se", "Se", "In", "Se", "In", "Se", "Se", "In", "Se", "In", "Se", "Pd", "Pd", "Pd", "Pd", "Pd", "Pd", "Pd", "Pd", "Pd", "Pd", "Pd", "Pd", "Pd", "Pd", "Pd", "Pd", "Pd", "Pd", "Pd", "Pd", "Pd", "Pd", "Pd", "Pd", "Pd", "Pd", "Pd", "Pd", "Pd", "Pd", "Pd", "Pd", "Pd", "Pd", "Pd", "Pd"], "positions_A": [[-0.017, 0.016, 22.968], [-0.018, 2.332, 21.721], [-0.012, 2.497, 19.198], [1.952, 1.146, 17.828], [-0.012, 0.011, 16.303], [-1.998, 3.524, 23.001], [-2.039, 5.834, 21.72], [-1.888, 5.746, 19.197], [-0.024, 4.669, 16.566], [-2.259, 3.362, 16.113], [4.01, -0.022, 23.001], [4.01, 2.342, 21.876], [4.015, 2.338, 19.331], [6.082, 1.144, 17.835], [4.018, 0.282, 16.111], [1.963, 3.524, 23.002], [2.005, 5.835, 21.721], [1.864, 5.744, 19.197], [4.017, 4.719, 17.828], [2.22, 3.373, 16.115], [5.375, -0.008, 13.969], [4.027, 2.327, 14.093], [2.68, -0.007, 13.967], [2.68, 4.661, 13.968], [1.332, 2.327, 13.969], [-0.001, 0.002, 13.918], [-0.0, 4.652, 13.874], [6.722, 2.327, 13.97], [5.375, 4.661, 13.966], [2.685, 6.201, 11.638], [5.37, 1.55, 11.638], [0.0, 6.201, 11.638], [4.028, 3.876, 11.638], [2.685, 1.55, 11.638], [-2.685, 6.201, 11.638], [1.343, 3.876, 11.638], [0.0, 1.55, 11.638], [-1.343, 3.876, 11.638], [4.028, 5.426, 9.338], [6.713, 0.775, 9.338], [1.343, 5.426, 9.338], [5.37, 3.101, 9.338], [4.028, 0.775, 9.338], [-1.343, 5.426, 9.338], [2.685, 3.101, 9.338], [1.343, 0.775, 9.338], [0.0, 3.101, 9.338], [-2.685, 4.651, 7.028], [-4.028, 6.976, 7.028], [2.685, 4.651, 7.028], [-1.343, 2.326, 7.028], [5.37, 0.0, 7.028], [0.0, 4.651, 7.028], [4.028, 2.326, 7.028], [2.685, 0.0, 7.028], [1.343, 2.326, 7.028]]}}, {"contact_thickness": "5 planes", "contact_strains": [-0.0236, -0.0236], "area_A2": 56.2, "weight": 0.5, "values": {"electron_barrier_eV": -0.182, "hole_barrier_eV": 1.72, "work_function_of_slab_underside_eV": 5.381, "vacuum_level_change_on_adding_sheet_eV": -1.299, "rigid_work_of_separation_J_per_m2": 1.642, "spacing_between_outer_planes_A": 2.2}, "largest_force_eV_per_A": 0.013, "structure_from_learned_potential": {"cell_A": [[8.056, 0.0, 0.0], [-4.028, 6.976, 0.0], [0.0, 0.0, 32.325]], "symbols": ["Se", "In", "Se", "In", "Se", "Se", "In", "Se", "In", "Se", "Se", "In", "Se", "In", "Se", "Se", "In", "Se", "In", "Se", "Pd", "Pd", "Pd", "Pd", "Pd", "Pd", "Pd", "Pd", "Pd", "Pd", "Pd", "Pd", "Pd", "Pd", "Pd", "Pd", "Pd", "Pd", "Pd", "Pd", "Pd", "Pd", "Pd", "Pd", "Pd", "Pd", "Pd", "Pd", "Pd", "Pd", "Pd", "Pd", "Pd", "Pd", "Pd", "Pd", "Pd", "Pd", "Pd", "Pd", "Pd", "Pd", "Pd", "Pd", "Pd"], "positions_A": [[6.71, 0.001, 25.325], [6.71, 2.361, 24.197], [6.704, 2.337, 21.641], [8.786, 1.139, 20.181], [6.71, 0.298, 18.427], [4.668, 3.535, 25.325], [4.711, 5.857, 24.063], [4.551, 5.743, 21.534], [6.706, 4.726, 20.168], [4.898, 3.38, 18.439], [10.745, 0.03, 25.308], [10.738, 2.337, 24.056], [10.74, 2.513, 21.527], [12.681, 1.132, 20.166], [10.726, 0.004, 18.663], [8.756, 3.538, 25.321], [8.713, 5.855, 24.048], [8.875, 5.736, 21.52], [10.725, 4.693, 18.848], [8.504, 3.373, 18.436], [5.363, -0.006, 16.3], [4.017, 2.328, 16.304], [2.684, 0.004, 16.275], [2.686, 4.654, 16.174], [1.352, 2.329, 16.304], [0.005, -0.006, 16.303], [0.003, 4.662, 16.304], [6.713, 2.327, 16.282], [5.366, 4.661, 16.308], [2.685, 6.201, 13.952], [5.37, 1.55, 13.952], [0.0, 6.201, 13.952], [4.028, 3.876, 13.952], [2.685, 1.55, 13.952], [-2.685, 6.201, 13.952], [1.343, 3.876, 13.952], [0.0, 1.55, 13.952], [-1.343, 3.876, 13.952], [4.028, 5.426, 11.638], [6.713, 0.775, 11.638], [1.343, 5.426, 11.638], [5.37, 3.101, 11.638], [4.028, 0.775, 11.638], [-1.343, 5.426, 11.638], [2.685, 3.101, 11.638], [1.343, 0.775, 11.638], [0.0, 3.101, 11.638], [-2.685, 4.651, 9.329], [-4.028, 6.976, 9.329], [2.685, 4.651, 9.329], [-1.343, 2.326, 9.329], [5.37, 0.0, 9.329], [0.0, 4.651, 9.329], [4.028, 2.326, 9.329], [2.685, 0.0, 9.329], [1.343, 2.326, 9.329], [-1.343, 3.876, 7.0], [-2.685, 6.201, 7.0], [4.028, 3.876, 7.0], [0.0, 1.55, 7.0], [2.685, 6.201, 7.0], [1.343, 3.876, 7.0], [5.37, 1.55, 7.0], [0.0, 6.201, 7.0], [2.685, 1.55, 7.0]]}, "structure_after_dft": {"cell_A": [[8.056, 0.0, 0.0], [-4.028, 6.976, 0.0], [0.0, 0.0, 32.325]], "symbols": ["Se", "In", "Se", "In", "Se", "Se", "In", "Se", "In", "Se", "Se", "In", "Se", "In", "Se", "Se", "In", "Se", "In", "Se", "Pd", "Pd", "Pd", "Pd", "Pd", "Pd", "Pd", "Pd", "Pd", "Pd", "Pd", "Pd", "Pd", "Pd", "Pd", "Pd", "Pd", "Pd", "Pd", "Pd", "Pd", "Pd", "Pd", "Pd", "Pd", "Pd", "Pd", "Pd", "Pd", "Pd", "Pd", "Pd", "Pd", "Pd", "Pd", "Pd", "Pd", "Pd", "Pd", "Pd", "Pd", "Pd", "Pd", "Pd", "Pd"], "positions_A": [[6.712, -0.012, 25.306], [6.712, 2.353, 24.184], [6.711, 2.343, 21.641], [8.776, 1.149, 20.14], [6.711, 0.297, 18.423], [4.664, 3.535, 25.307], [4.707, 5.846, 24.026], [4.559, 5.75, 21.504], [6.712, 4.725, 20.135], [4.926, 3.371, 18.427], [10.74, 0.027, 25.275], [10.74, 2.342, 24.025], [10.739, 2.505, 21.503], [12.702, 1.149, 20.138], [10.739, 0.016, 18.616], [8.76, 3.535, 25.307], [8.717, 5.846, 24.025], [8.865, 5.75, 21.504], [10.736, 4.676, 18.843], [8.492, 3.368, 18.427], [5.369, -0.005, 16.275], [4.022, 2.33, 16.277], [2.686, 0.003, 16.227], [2.686, 4.653, 16.17], [1.35, 2.33, 16.277], [0.002, -0.005, 16.275], [0.006, 4.658, 16.273], [6.713, 2.328, 16.414], [5.366, 4.658, 16.274], [2.685, 6.201, 13.946], [5.37, 1.55, 13.946], [0.0, 6.201, 13.946], [4.028, 3.876, 13.946], [2.685, 1.55, 13.946], [-2.685, 6.201, 13.946], [1.343, 3.876, 13.946], [0.0, 1.55, 13.946], [-1.343, 3.876, 13.946], [4.028, 5.426, 11.644], [6.713, 0.775, 11.644], [1.343, 5.426, 11.644], [5.37, 3.101, 11.644], [4.028, 0.775, 11.644], [-1.343, 5.426, 11.644], [2.685, 3.101, 11.644], [1.343, 0.775, 11.644], [0.0, 3.101, 11.644], [-2.685, 4.651, 9.345], [-4.028, 6.976, 9.345], [2.685, 4.651, 9.345], [-1.343, 2.326, 9.345], [5.37, 0.0, 9.345], [0.0, 4.651, 9.345], [4.028, 2.326, 9.345], [2.685, 0.0, 9.345], [1.343, 2.326, 9.345], [-1.343, 3.876, 7.039], [-2.685, 6.201, 7.039], [4.028, 3.876, 7.039], [0.0, 1.55, 7.039], [2.685, 6.201, 7.039], [1.343, 3.876, 7.039], [5.37, 1.55, 7.039], [0.0, 6.201, 7.039], [2.685, 1.55, 7.039]]}}], "notes_on_the_results": {"notes": ["the sheet is polar, so its ionisation energy and affinity are those of the side that faces the contact; on the free sheet's far side the vacuum level differs from that side's by −1.36 eV, in r²SCAN", "in the slab's own method the sheet's conduction edge lies at −0.30 eV from the Fermi level, so with 0.1 eV of smearing electrons enter that band and hold the Fermi level there; the electron barrier uses HSE06's edge with its spin–orbit shift, which lies at +0.13 eV from that one", "a bond in the sheet has changed by over 10%, so the barriers only say where the free sheet's edges would lie"]}, "run_times": ["starting structure from the learned potential PET-MAD, 2 runs (56 to 65 atoms): 60 to 132 s each on 16 vCPUs (AMD EPYC).", "r²SCAN+rVV10 relaxation in our DFT code, 2 runs (56 to 65 atoms): 357 to 522 s each on 16 vCPUs (AMD EPYC).", "r²SCAN+rVV10 single point in our DFT code, 2 runs (56 to 65 atoms): 208 to 299 s each on 16 vCPUs (AMD EPYC).", "r²SCAN+rVV10 single points on the whole and its two parts in our DFT code, 2 runs (56 to 65 atoms): 212 to 240 s each on 16 vCPUs (Intel Xeon)."]}